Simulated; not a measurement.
{"formula": "Ag2MgSiSe3S", "space_group": "Cm", "property": "point defect", "of": {"defect": "Sr on Ag's site"}, "method": {"name": "HSE06 supercell at one k-point, with the atoms held where r²SCAN left them after a search in PBEsol, and corrected for its size", "program": "VASP 6.6.1, with our DFT code for the band gap and the permittivities, and pydefect 0.10.1 for the correction", "known_error": "Twenty donors' levels were 0.13 eV from measured ones on average, but the eight deeper than 0.1 eV were 0.3 off and the worst 1.2."}, "notes": ["Charges from +1 to −1 were calculated, in a supercell of 48 atoms whose images lie 10.8 Å apart. There, at one mean-value k-point, away from Γ, VASP relaxed twelve defect structures with PBEsol, and then, with r²SCAN, the best at each charge that the defect held. A relaxation stops, often at its first step in the second functional, once it is predicted to gain under 4 meV more in the first or 8 meV in the second, and that gain is counted. One that runs out of steps may have up to 50 meV left. The size correction (after Kumagai and Oba) uses a static permittivity of 8.3 to 8.6 by axis.", "Only the nearest neighbours are listed, so longer bonds may be left out.", "A shallow level's depth isn't the hybrid's own, since the model takes its mass and permittivity from the study in r²SCAN.", "The remaining notes are on the crystal's structure and ground state.", "r²SCAN puts Cu's and Ag's filled d levels too high, so such a compound's gap is typically 0.6 to 1.1 eV too narrow, and can close."], "values": {"host_band_gap_eV": 1.9, "stable_charges": [1, 0], "transition_levels": [{"charges": "+1/0", "above_valence_band_eV": 1.86, "below_conduction_band_eV": 0.04, "kind": "shallow donor"}]}, "structure": {"cell": {"a": 7.998, "b": 8.095, "c": 7.183, "beta": 123.52}, "sites": [["Ag", "4b", 0, 0.2327, 0], ["Mg", "2a", 0.4898, 0, 0.482], ["Si", "2a", 1.0006, 0, 0.4858], ["Se", "2a", 0.6573, 0, 0.2548], ["Se", "4b", 0.1082, 0.2273, 0.7121], ["S", "2a", 0.1167, 0, 0.2787]], "relaxed_in": "r²SCAN", "starting_structure": "a calculated one from the Open Quantum Materials Database"}, "ground_state": {"method": "r²SCAN", "program": "our DFT code", "energy_above_hull_meV_per_atom": 54, "magnetic_order": "none"}, "notes_on_the_results": {"notes": ["VASP then ran HSE06 on three of the defect's structures and on the perfect cell, with the atoms held. Those are the states that were stable in r²SCAN or might become so, and the hybrid hasn't tested any other charge. The valence-band top is the perfect cell's highest level, moved by r²SCAN's step from its k-point to the true top, and the gap of 1.9 eV is HSE06's by our DFT code.", "As the Fermi level rises through the gap, the defect's charge goes from +1 to 0. (+1/0) is shallow: no deeper state of its electron was found, and a hydrogen-like model with a calculated band mass of 0.2 free-electron masses binds it by roughly 0.038 eV. No negative state was found to be stable in the gap (though the crossing (+1/−1) lies only 0.21 eV inside the conduction band).", "Counting from the valence-band top, the study from r²SCAN's energies, in the same gap, has (+1/0) shallow, about 0.038 eV from the conduction-band bottom by a hydrogen-like model.", "At a charge of +1, it has 1 S at 2.79 Å and 3 Se at 2.87 to 2.92 Å, where Ag had 1 S at 2.52 Å and 3 Se at 2.65 Å."]}, "run_times": {"this_property": ["Our DFT code, r²SCAN single point (8 atoms, 60 k-points): 12 s on 4 vCPUs (AMD EPYC).", "Our DFT code, HSE06 single point with band energies (8 atoms, 75 k-points, bands at 1 k-point): 1.7 min on 16 vCPUs (AMD EPYC).", "Our DFT code, r²SCAN single point with band energies (8 atoms, 100 k-points, bands at 4 k-points): 18 s on 4 vCPUs (AMD EPYC).", "Our DFT code, r²SCAN DFPT Γ-point phonons, permittivity and Born charges with their ground state (8 atoms, 128 k-points, further k-points of its own for the field's response): 88 s on 16 vCPUs (AMD EPYC).", "pydefect, finite-size charge corrections, 13 runs: 2 to 4 s each on 4 vCPUs, summing to 33 s.", "Its runs, timed or not, include those on the perfect crystal, and the semilocal search for the defect's structures."]}}